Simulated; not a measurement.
{"title": "Later ligand exchange, on amorphous SiO₂ with 4.1 OH per nm²: first Hf(NEtMe)₄ binds at O–H and loses NEtMe as HNEtMe; then the grafted group loses NEtMe as HNEtMe to another O–H; and in this step the grafted group loses NEtMe as HNEtMe to another O–H", "sort": "later ligand exchange", "process": "Steps of this sort occur in a precursor's half-cycle of atomic layer deposition. These molecules and this surface are one of many combinations that were calculated for comparison, and need not be a working process.", "equation": "O–H* + (O)₂Hf(NEtMe)₂* → (O)₃Hf(NEtMe)* + HNEtMe", "notation": "A star marks what is bound to the surface. The atoms before a grafted atom count the surface's hydrogens that its ligands have taken, and it may be bonded to more. NEtMe is ethylmethylamido.", "surface": "amorphous SiO₂ with 4.1 OH per nm², carrying the product of O–H* + Hf(NEtMe)₄ → O–Hf(NEtMe)₃* + HNEtMe, and then of O–H* + O–Hf(NEtMe)₃* → (O)₂Hf(NEtMe)₂* + HNEtMe. Its Hf atom is bonded to two O of the face's own", "molecules": ["Hf(NEtMe)₄, tetrakis(ethylmethylamido)hafnium (TEMAH)", "HNEtMe, ethylmethylamine"], "series": [{"series": "on several surfaces: first Hf(NEtMe)₄ binds at X–H and loses NEtMe as HNEtMe; then the grafted group loses NEtMe as HNEtMe to another X–H; and in this step the grafted group loses NEtMe as HNEtMe to another X–H", "what_changes": "the surface", "here": "amorphous SiO₂ with 4.1 OH per nm²"}, {"series": "on amorphous SiO₂ with 4.1 OH per nm²: first M(NEtMe)₄ binds at O–H and loses NEtMe as HNEtMe; then the grafted group loses NEtMe as HNEtMe to another O–H; and in this step the grafted group loses NEtMe as HNEtMe to another O–H", "what_changes": "the central atom M", "here": "Hf"}, {"series": "on amorphous SiO₂ with 4.1 OH per nm²: first HfL₄ binds at O–H and loses L as HL; then the grafted group loses L as HL to another O–H; and in this step the grafted group loses L as HL to another O–H", "what_changes": "the ligand L", "here": "NEtMe"}, {"series": "on amorphous SiO₂ with 4.1 OH per nm²: Hf(NEtMe)₄ loses one NEtMe after another, the first as it arrives from the gas", "what_changes": "the number of ligands already lost", "here": 2}], "method": {"slab": "The slab was cut from a glass that the learned potential PET-MAD-S 1.6 quenched from the melt, and that r²SCAN+rVV10 relaxed to zero stress. Its lower part is held, and the cut bonds there are capped with H or OH. That potential chose which silanols to condense, and annealed the top, and r²SCAN+rVV10 then chose among several forms. This is one patch of 1.5 nm² of one glass, whose sites differ from each other and from other patches'. It has strained small rings, and hollows about 5 Å deep. The first exchange was kept to silanols with another Si's within 3.2 Å, so that a second is in reach. For this record DFT relaxed all but the 34 held atoms of the slab's 124 (HfSi₂₉C₆H₂₆N₂O₆₀), in a periodic cell of 12.05 by 12.04 Å at 91° (1.45 nm²) that is 27.5 Å high.", "dft": "Plane-wave PAW DFT in our DFT code, with a cutoff of 540 eV (around which the plane waves fade out), the Γ point alone, Gaussian smearing of 0.01 eV and a dipole correction. Each gas is one molecule in a box, at the same cutoff. Structures were converged on r²SCAN+rVV10's own forces, to 0.03 eV/Å unless a doubt says otherwise, by our optimiser, in which a learned potential only chooses the next point. Each energy is then a single point with a search for lower electronic states, magnetic ones included. The values in HSE06-D3(BJ), rev-vdW-DF2, RPBE and ωB97M-V are such single points on r²SCAN+rVV10's structures, and not those methods' own minima or saddles. RPBE has no dispersion term, so can put a state that dispersion binds, as it does a large adsorbed molecule, far too high.", "search": "Paths were searched with the potential PET-MAD (PET-MAD-S 1.6, learned from r²SCAN without spin), with D3(BJ) added. From 8 choices of reacting atoms it relaxed 224 poses with the bonds half made, tried to climb from 32 of them to saddles, and drove the bonds from 20 other starts, and found 38 paths, repeats included. The choices were of these sorts: at an OH bonded to one Si, with that group's own hydrogen; at an OH bonded to one Si, with the proton of a neighbour, an OH bonded to one Si. A second learned potential made 192 further searches for saddles. 6 of the lowest paths were then tried in DFT. The record gives one that runs downhill from the gas if there is one, and otherwise the lowest, preferring those without side reactions. A lower path, or another reaction altogether, may exist.", "zero_point_terms": "They are harmonic, from the vibrations of 18 atoms at and around the reacting bonds, with all the others held. Each is for r²SCAN+rVV10's own states, and needn't suit a method whose value is between others. None is given for a value whose free molecule isn't wholly among those atoms.", "warnings": "The optimiser's points go through the program's interface for dynamics, which can warn of a trajectory's energy whenever the search jumps to an unrelated structure. A real change of electronic state at a given structure shows against its single point, and is then listed as a doubt."}, "known_errors": ["This sort of step missed our check against measurements. Against 4 measured apparent activation energies, of silanes with silica's OH and of water with Al–CH₃, with zero-point terms added, r²SCAN+rVV10 was off by 0.27 eV on average (31% of their mean size), and too low in 2. On the same structures the error was 0.26 eV (30%) in HSE06-D3(BJ), 0.28 eV (33%) in rev-vdW-DF2, 0.48 eV (56%) in RPBE. Of 5 differences over 0.3 eV between those cases, r²SCAN+rVV10 had the right sign in 3, and was off by 0.45 eV (55%) on average. One reference was measured in supercritical CO₂, and one is our slope through two measured rates. No barrier of a metal precursor, or on a nitride, was checked. As a rough test of energies, one molecule's ligand exchanges in r²SCAN+rVV10 released this share of a whole cycle's measured heat, which includes the film's condensation: 72% for Al₂O₃.", "In 97 random steps of this kind, searched with one potential, a second search with twice the tries found a path more than 0.1 eV lower, or one with no barrier, in 16, where barriers averaged 0.9 eV. Three slower ones hadn't ended, and neither search can find a mechanism that wasn't among its routes.", "On our structures, mostly of non-metals, VASP's single points repeated 133 of r²SCAN+rVV10's barriers to 0.008 eV on average (1% of their mean size), and 159 reaction energies to 0.012 eV (1%). A finer k-mesh moved such values by under 0.01 eV on average (under 1%), and by 0.17 eV at most.", "Energies are electronic ones, extrapolated to no smearing, with no zero-point, thermal or entropy terms and no spin–orbit coupling. They hold for this slab and coverage, and the slab's size wasn't varied for this case."], "doubts": ["Some of these results are doubtful; see the notes after them."], "reacting_bonds": {"site_and_mechanism": "at an OH bonded to one Si, with the proton of a neighbour, an OH bonded to one Si", "bonds_to_form": ["H98–N115", "Hf100–O95"], "bonds_to_break": ["O97–H98"], "pairs_that_the_search_drew_together": ["H96–O97"], "bonds_free_to_break_or_stay": ["Hf100–N115", "O95–H96"]}, "outcome": "No saddle was found, and the barrier is unknown. The path that ran downhill began 0.12 eV above the surface before the step, and the way there wasn't calculated.", "values": [{"quantity": "barrier", "definition": "No saddle was found, in r²SCAN+rVV10. The other methods didn't test that.", "eV": null}, {"quantity": "reaction energy", "definition": "The energy of the products apart less that of the surface before the step. It's negative where the step releases energy. The surface after was relaxed from this path's end, and may not be in its lowest form.", "eV": {"r²SCAN+rVV10": 0.26, "HSE06-D3(BJ)": 0.38, "rev-vdW-DF2": 0.29, "RPBE": -0.44, "ωB97M-V": 0.24}, "agreement": "The slab's 4 methods with dispersion agree on the sign, and span 0.14 eV, or 54% of r²SCAN+rVV10's value. RPBE, without dispersion, has the opposite sign to r²SCAN+rVV10."}, {"quantity": "reaction energy to the lowest product found", "definition": "The same equation's energy, to the lowest product of a separate search over sites and conformers, which a learned potential proposed and DFT relaxed. No path to that product was calculated. This case's series take this value. Its route or site, before it relaxed: at an OH bonded to one Si, with that group's own hydrogen. In it O97 is bonded to Si74 and Hf100; Hf100 is bonded to N115, O99, O92, O97 and O95.", "eV": {"r²SCAN+rVV10": 0.13, "HSE06-D3(BJ)": 0.25, "rev-vdW-DF2": 0.14, "RPBE": -0.63, "ωB97M-V": 0.11}, "agreement": "The slab's 4 methods with dispersion agree on the sign, and span 0.14 eV, or 108% of r²SCAN+rVV10's value. RPBE, without dispersion, has the opposite sign to r²SCAN+rVV10."}, {"quantity": "reaction energy before anything leaves", "definition": "The energy of the path's end less that of the surface before the step.", "eV": {"r²SCAN+rVV10": -0.85, "HSE06-D3(BJ)": -0.68, "rev-vdW-DF2": -0.72, "RPBE": -0.65, "ωB97M-V": -0.91}, "agreement": "The slab's 4 methods with dispersion agree on the sign, and span 0.23 eV, or 27% of r²SCAN+rVV10's value. RPBE, without dispersion, has the same sign as r²SCAN+rVV10.", "zero_point_term_to_add_eV": {"r²SCAN+rVV10": 0.09}}, {"quantity": "desorption energy of what leaves", "definition": "The energy of the products apart less that of the path's end. It includes the surface's relaxation afterwards, and no barrier to it was searched for.", "eV": {"r²SCAN+rVV10": 1.11, "HSE06-D3(BJ)": 1.06, "rev-vdW-DF2": 1.01, "RPBE": 0.21, "ωB97M-V": 1.15}, "agreement": "The slab's 4 methods with dispersion agree on the sign, and span 0.14 eV, or 13% of r²SCAN+rVV10's value. RPBE, without dispersion, has the same sign as r²SCAN+rVV10."}], "states": {"about": "All of these are r²SCAN+rVV10's, unless a key names another method. An atom's number is its place in the cell, and a bonded neighbour is any atom within about 1.3 times the sum of the covalent radii, which at a saddle can be a mere contact. Energies count from the surface before the step, with any arriving gas far away. Stiff vibrations are the harmonic ones above 1300 cm⁻¹, of the atoms around the reacting bonds alone. A slab's gap and edges are those of the whole thin slab at its k-points, surface states and underside included, so they aren't the material's own. Where a molecule has no bound empty level, its LUMO is a state of its box. The dipole is the whole cell's, and is positive where its positive end is on top.", "in_order": [{"state": "the surface before the step", "is": "a minimum", "energy_eV": 0.0, "lengths_Å": {"H98–N115": 5.21, "Hf100–O95": 4.15, "O97–H98": 0.98, "H96–O97": 2.96, "Hf100–N115": 2.02, "O95–H96": 0.97}, "bonded_neighbours_Å": {"O95": "H96 0.97, Si72 1.63", "H96": "O95 0.97", "O97": "H98 0.98, Si74 1.60", "H98": "O97 0.98", "Hf100": "N103 1.98, N115 2.02, O92 2.01, O99 2.04", "N115": "C116 1.45, C114 1.46, Hf100 2.02"}, "bader_charges_e": {"O95": -1.45, "H96": 0.62, "O97": -1.49, "H98": 0.66, "Hf100": 2.51, "N115": -1.27}, "gap_eV": {"r²SCAN+rVV10": 3.8, "HSE06-D3(BJ)": 4.67}, "band_edges_from_the_vacuum_eV": {"r²SCAN+rVV10": {"highest_filled": -5.44, "lowest_empty": -1.64}, "HSE06-D3(BJ)": {"highest_filled": -6.08, "lowest_empty": -1.4}}, "dipole_e_Å": -0.24}, {"state": "the path's start", "is": "a minimum", "energy_eV": 0.12, "lengths_Å": {"H98–N115": 1.72, "Hf100–O95": 3.39, "O97–H98": 1.02, "H96–O97": 1.73, "Hf100–N115": 2.08, "O95–H96": 0.97}}, {"state": "the path's end", "is": "a minimum", "energy_eV": -0.85, "lengths_Å": {"H98–N115": 1.03, "Hf100–O95": 2.15, "O97–H98": 1.84, "H96–O97": 0.98, "Hf100–N115": 2.24, "O95–H96": 2.58}, "bonded_neighbours_Å": {"O95": "Si72 1.60, Hf100 2.15", "H96": "O97 0.98", "O97": "H96 0.98, Si74 1.62", "H98": "N115 1.03", "Hf100": "O99 2.00, O92 2.00, O95 2.15, N103 2.04, N115 2.24", "N115": "H98 1.03, C116 1.48, C114 1.49, Hf100 2.24"}, "bader_charges_e": {"O95": -1.57, "H96": 0.64, "O97": -1.48, "H98": 0.45, "Hf100": 2.62, "N115": -1.17}, "gap_eV": {"r²SCAN+rVV10": 3.87, "HSE06-D3(BJ)": 4.67}, "dipole_e_Å": 0.32}, {"state": "the surface after the step", "is": "a minimum", "lengths_Å": {"Hf100–O95": 1.98, "H96–O97": 0.97, "O95–H96": 2.5}, "stiff_vibrations_per_cm": [3659], "bonded_neighbours_Å": {"O95": "Si72 1.61, Hf100 1.98", "H96": "O97 0.97", "O97": "H96 0.97, Si74 1.61", "Hf100": "O99 1.98, O95 1.98, O92 2.02, N103 1.98"}, "bader_charges_e": {"O95": -1.51, "H96": 0.65, "O97": -1.48, "Hf100": 2.58}, "gap_eV": {"r²SCAN+rVV10": 4.18, "HSE06-D3(BJ)": 5.01}, "band_edges_from_the_vacuum_eV": {"r²SCAN+rVV10": {"highest_filled": -5.81, "lowest_empty": -1.63}, "HSE06-D3(BJ)": {"highest_filled": -6.44, "lowest_empty": -1.44}}, "dipole_e_Å": -0.18}, {"state": "the leaving gas", "is": "a molecule of C₃H₉N", "lengths_Å": {"H98–N115": 1.01}, "bonded_neighbours_Å": {"H98": "N115 1.01", "N115": "H98 1.01, C116 1.45, C114 1.45"}, "bader_charges_e": {"H98": 0.33, "N115": -1.03}, "homo_lumo_gap_eV": {"r²SCAN+rVV10": 5.15, "HSE06-D3(BJ)": 5.6}}]}, "structures": {"about": "Positions in Å of the reacting groups and the atoms that hold them, with the vacuum along +z. The slab is periodic in its plane, so two bonded atoms may be printed a cell apart. The minima and saddles are r²SCAN+rVV10's.", "the path's start": "Si72 8.29 6.32 14.71; Si74 7.37 1.81 14.87; O92 11.10 1.38 15.78; O95 8.43 4.94 15.51; H96 7.70 4.31 15.66; O97 7.36 2.71 16.21; H98 8.20 2.82 16.77; O99 11.39 5.02 15.68; Hf100 11.18 3.24 16.51; N103 12.82 3.10 17.64; C113 7.85 4.56 18.95; C114 9.30 4.36 18.53; N115 9.56 3.11 17.80; C116 9.43 1.93 18.66; H117 7.52 3.77 19.62; H118 7.18 4.58 18.08; H119 7.75 5.51 19.47; H120 9.59 5.20 17.88; H121 9.95 4.40 19.41; H122 8.39 1.77 18.96; H123 10.04 2.02 19.57; H124 9.75 1.04 18.12", "the path's end": "Si72 8.64 5.55 14.56; Si74 7.24 2.00 14.79; O92 10.99 1.50 15.78; O95 9.34 4.16 14.92; H96 6.94 3.92 15.86; O97 6.99 2.97 16.07; H98 8.38 3.40 17.20; O99 11.76 5.17 15.69; Hf100 10.89 3.45 16.23; N103 12.28 3.31 17.72; C113 7.94 5.25 19.07; C114 9.21 4.93 18.31; N115 9.24 3.55 17.75; C116 9.28 2.50 18.79; H117 7.83 4.64 19.97; H118 7.06 5.10 18.44; H119 7.95 6.30 19.38; H120 9.32 5.63 17.48; H121 10.10 5.03 18.95; H122 8.38 2.51 19.40; H123 10.16 2.65 19.42; H124 9.36 1.53 18.31"}, "notes_on_the_results": {"doubts": ["Another proposed path, which might be lower, came to nothing in DFT. The path has a hump, at which no saddle was found.", "The step draws O92 and O95, which are to hold Hf100, from 4.6 to 3.3 Å apart. Its energies include any strain of that, and may be far lower at a closer pair."]}, "run_times": ["search for the lowest product with the learned potential PET-MAD and D3(BJ), 3 runs (124 to 150 atoms): 771 to 1,157 s each on 16 vCPUs (AMD EPYC, Intel Xeon).", "first guesses at the step's saddles with the learned potential PET-MAD and D3(BJ), 3 runs (124 to 150 atoms): 631 to 1,256 s each on 16 vCPUs (AMD EPYC, Intel Xeon).", "relaxations with a learned potential, and not DFT, 3 runs (111 to 137 atoms): 15 to 62 s each on one shared H100.", "checks of the proposed structures with the learned potential PET-MAD and D3(BJ), 4 runs (124 to 150 atoms): 146 to 281 s each on 8 vCPUs (AMD EPYC, Intel Xeon).", "r²SCAN+rVV10 relaxation in our DFT code, with the learned potential PET-MAD choosing the steps, 16 runs (101 to 137 atoms): 30 to 239 s each on 16 vCPUs (AMD EPYC, Intel Xeon).", "r²SCAN+rVV10 single point in our DFT code, with a search for lower electronic states, 18 runs (101 to 137 atoms): 40 to 176 s each on 16 vCPUs (AMD EPYC, Intel Xeon).", "r²SCAN+rVV10 relaxation of a molecule in our DFT code, with the learned potential PET-MAD choosing the steps (49 atoms): 60 s on 16 vCPUs (AMD EPYC).", "r²SCAN+rVV10 single point of a molecule in our DFT code, with a search for lower electronic states (49 atoms): 68 s on 16 vCPUs (AMD EPYC).", "search for the step's paths with the learned potential PET-MAD and D3(BJ) (124 atoms): 6,068 s on 16 vCPUs (AMD EPYC).", "searches for saddles and their ends with a learned potential, and not DFT, 3 runs (124 atoms): 46 to 581 s each on one shared H100.", "turning groups about their bonds, with no energies: 2 s on 4 vCPUs (Intel Xeon).", "r²SCAN+rVV10 search for saddles and their ends in our DFT code, with the learned potential PET-MAD choosing the steps (124 atoms): 7,776 s on 16 vCPUs (AMD EPYC).", "r²SCAN+rVV10 relaxation of a molecule in our DFT code, with the learned potential PET-MAD choosing the steps, 2 runs (13 atoms): 26 to 42 s each on 8 vCPUs (AMD EPYC).", "r²SCAN+rVV10 single point of a molecule in our DFT code, with a search for lower electronic states, 2 runs (13 atoms): 34 to 53 s each on 8 vCPUs (AMD EPYC).", "rev-vdW-DF2 single point in our DFT code, with a search for lower electronic states, 2 runs (111 to 124 atoms): 59 to 62 s each on 16 vCPUs (AMD EPYC).", "RPBE single point in our DFT code, with a search for lower electronic states, 2 runs (111 to 124 atoms): 47 to 52 s each on 16 vCPUs (AMD EPYC).", "HSE06-D3(BJ) single point in our DFT code, with a search for lower electronic states, 2 runs (111 to 124 atoms): 16 to 19 s each on one H200.", "ωB97M-V single point in our DFT code, with a search for lower electronic states, 2 runs (111 to 124 atoms): 24 to 48 s each on one H200.", "rev-vdW-DF2 single point of a molecule in our DFT code, with a search for lower electronic states (13 atoms): 35 s on 8 vCPUs (Intel Xeon).", "RPBE single point of a molecule in our DFT code, with a search for lower electronic states (13 atoms): 21 s on 8 vCPUs (Intel Xeon).", "HSE06-D3(BJ) single point of a molecule in our DFT code, with a search for lower electronic states (13 atoms): 49 s on 8 vCPUs (Intel Xeon).", "ωB97M-V single point of a molecule in our DFT code, with a search for lower electronic states (13 atoms): 121 s on 8 vCPUs (Intel Xeon).", "rev-vdW-DF2 single points on 2 structures in our DFT code, with a search for lower electronic states (124 atoms): 133 s on 16 vCPUs (AMD EPYC).", "RPBE single points on 2 structures in our DFT code, with a search for lower electronic states (124 atoms): 113 s on 16 vCPUs (AMD EPYC).", "HSE06-D3(BJ) single points on 2 structures in our DFT code, with a search for lower electronic states (124 atoms): 24 s on one H200.", "ωB97M-V single points on 2 structures in our DFT code, with a search for lower electronic states (124 atoms): 58 s on one H200.", "r²SCAN+rVV10 force constants by finite differences in our DFT code, 3 runs (111 to 124 atoms): 697 to 1,269 s each on 16 vCPUs (AMD EPYC).", "r²SCAN+rVV10 force constants by finite differences in our DFT code (13 atoms): 338 s on 8 vCPUs (Intel Xeon)."]}